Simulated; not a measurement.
{"material": "amorphous SiO₂/largely crystalline HfO₂ with an oxide layer of 50% Lu and 50% Pm", "family": "dipole layers between amorphous silica and largely crystalline hafnia", "design": {"dopant": "Lu", "codopant": "Pm", "share": 50}, "added_cations_1e14_per_cm2": {"Lu": 3.63, "Pm": 3.63}, "method": "Learned potentials made this structure. NEP89 quenched the two films, and PET-MAD relaxed them, and then, with every mass set to 25 u, melted the middle of the stack at 5000 K, held it at 3200 K for 4.5 ps, cooled it to 1400 K in 9 ps and then to 100 K, and relaxed it. r²SCAN in our DFT code at 500 eV (PAW, Γ point, dipole correction) then relaxed it for up to 12 steps, towards 0.12 eV/Å. Atoms tagged 0 stayed where the potentials put them, and those tagged 2 moved as one body. The undoped stacks' and crystalline oxides' values were calculated beforehand in our DFT code, with the same PAW files. A threshold shift is the vacuum step of a blank, which is the same stack with a layer of HfO₂, less this stack's. The learned potential is poor for open 4f shells, so it melted La in place of Pm, and only the DFT relaxation tells the two apart. There Pm is trivalent, with its 4f electrons held in the core, so their levels are left out of the gap.", "check_against_measurements": "This method missed its check: for six elements, differences between mean shifts were 0.32 V off, where 0.25 was allowed and predicting no change gives 0.44. That supports a large change's direction, and not its size. The other quantities are unchecked. No measured shift was compared for Lu. No measured shift was compared for Pm.", "limits": "There is no silicon channel, gate metal or fixed charge, and the layer was put at the interface by hand. The potentials have no explicit long-range electrostatics. PET-MAD's energies favour large dipoles more than r²SCAN's do, so it probably exaggerates differences between layers. The slab's free faces can set its gap. The melt's height is fixed by an assumed volume for each oxide, which the added thickness mostly repeats.", "note": "This is one small glass. Its step scatters from glass to glass by 0.6 to 1.2 V, depending on the layer, so only the mean of many is a prediction. A state's shares are as our DFT code divides it among the atoms, and another division would give other shares.", "caution": "Some of these results are doubtful; see the notes after them.", "zero_of_the_shifts": "The blank only adds HfO₂ to HfO₂, which should shift nothing, yet its vacuum step lies 0.26 ± 0.05 V from that of the stack with no layer, for an unknown cause. So the zero of these shifts is unsure by about that much, and those from the blank were mostly more negative than the measured ones.", "threshold_shift_of_all_cells_V": {"mean": -0.48, "standard_error": 0.073, "cells": 127, "mean_from_the_stack_with_no_layer": -0.215}, "r2SCAN": {"vacuum_step_hafnia_less_silica_eV": -1.277, "slab_gap_eV": 4.022, "highest_filled_state_shares": {"O": 0.95, "Si": 0.0, "Hf": 0.04, "Pm": 0.0, "Lu": 0.0}, "lowest_empty_state_shares": {"O": 0.44, "Si": 0.0, "Hf": 0.53, "Pm": 0.01, "Lu": 0.02}, "threshold_shift_V": -0.425, "largest_force_left_eV_per_angstrom": 0.092, "dopants": {"Lu": {"effective_coordination_number": 4.98, "oxygen_bond_angstrom": 2.201, "share_of_its_oxygens_on_Si": 0.69, "share_of_its_oxygens_on_Hf": 0.38}, "Pm": {"effective_coordination_number": 5.8, "oxygen_bond_angstrom": 2.399, "share_of_its_oxygens_on_Si": 0.47, "share_of_its_oxygens_on_Hf": 0.58}}, "Si_O_Si_bridges": 40, "oxygens_on_one_Si": 16, "O_O_bonds": 0}, "structure_from_the_learned_potentials": {"cell_angstrom": [10.5, 10.5, 29.0], "elements": "O O O O O Si Si Si Si O Si Si O O O O O O O O Si Si O O Si Si O O O O Si O O Si Si O O Si O O Si Si Si Si O Si O O O O O O Si Si O O O Si O O O O O Si O O O O O Si O O Hf O Hf Hf Hf Hf O O O O O O O O O O O Hf O O O O O O O O O O O O O O Hf Hf Hf O O O O O Hf Hf Hf O O O O O Hf Hf Hf Hf Hf Hf O Hf O Hf Hf O O O O O Hf Hf O O Hf O O O O O Pm O O Pm Pm O O O Pm O O Lu Lu O Lu O O Lu", "tags": "01101001111001001110010101100011110000111111101110000111000000000011100122111121112121122122212112121221121221212121121212212222112211112122211211111111111111111111", "positions_angstrom": [[1.5, 6.109, 8.588], [8.701, 3.624, 10.08], [0.681, 5.967, 15.044], [9.453, 1.032, 5.261], [7.854, 7.165, 11.73], [4.208, 8.184, 6.266], [9.647, 2.476, 6.056], [6.568, 6.199, 11.713], [10.136, 7.202, 15.198], [3.602, 9.49, 10.395], [7.244, 4.169, 9.539], [3.072, 6.487, 8.454], [7.533, 4.379, 7.957], [9.908, 5.453, 12.381], [8.498, 3.562, 5.642], [2.8, 2.696, 7.58], [10.482, 2.252, 11.494], [2.186, 1.651, 9.872], [5.235, 7.069, 12.123], [9.347, 2.106, 7.619], [7.524, 4.675, 6.37], [9.444, 6.803, 11.618], [7.769, 8.031, 7.699], [1.687, 0.452, 12.213], [6.704, 9.218, 7.729], [0.34, 7.156, 8.952], [5.376, 4.064, 15.162], [3.265, 4.152, 5.495], [8.193, 6.123, 5.986], [9.105, 8.671, 5.459], [1.631, 1.832, 11.418], [5.535, 2.532, 12.674], [9.093, 0.847, 9.785], [6.264, 1.981, 11.355], [9.963, 10.041, 5.772], [0.976, 9.902, 5.253], [5.645, 8.907, 6.544], [2.952, 1.328, 8.444], [5.718, 0.512, 10.994], [4.182, 1.61, 16.128], [3.891, 7.145, 13.062], [2.706, 8.156, 10.587], [9.071, 2.198, 10.728], [7.602, 0.571, 16.009], [9.74, 6.646, 9.994], [2.338, 2.895, 6.023], [7.878, 1.919, 11.866], [3.507, 6.867, 9.959], [3.421, 5.648, 13.532], [3.351, 7.867, 7.619], [0.69, 3.065, 5.891], [9.98, 10.101, 7.394], [4.397, 5.188, 6.134], [4.924, 10.2, 9.838], [5.918, 9.139, 9.149], [4.049, 7.93, 14.489], [5.934, 4.643, 5.93], [2.359, 10.478, 5.868], [3.961, 5.355, 7.702], [3.424, 9.337, 5.446], [2.252, 0.192, 7.5], [2.692, 1.472, 5.273], [4.458, 0.77, 8.708], [8.807, 7.499, 6.592], [10.143, 7.243, 7.456], [4.354, 6.725, 5.519], [1.272, 8.304, 9.768], [6.607, 5.501, 10.2], [6.258, 2.921, 10.016], [9.003, 0.622, 8.176], [7.481, 0.161, 7.746], [2.69, 7.858, 12.186], [4.02, 4.937, 23.319], [5.17, 3.186, 23.743], [8.809, 8.751, 19.831], [2.298, 2.199, 16.493], [0.116, 6.455, 18.471], [2.384, 8.49, 19.483], [10.42, 3.196, 23.747], [1.606, 10.352, 20.117], [5.371, 7.546, 17.077], [1.343, 3.339, 20.115], [2.728, 3.194, 23.694], [7.156, 3.892, 17.68], [5.49, 4.937, 21.93], [3.87, 4.104, 17.528], [9.237, 3.575, 15.034], [5.489, 8.439, 21.927], [10.416, 10.195, 23.742], [7.584, 1.419, 19.497], [7.975, 10.193, 23.693], [8.017, 8.443, 21.736], [5.491, 1.44, 21.924], [0.188, 8.498, 18.97], [2.725, 10.19, 23.69], [1.52, 6.617, 20.093], [2.219, 3.628, 15.068], [2.769, 1.446, 21.735], [1.7, 5.324, 17.889], [2.767, 8.444, 21.73], [6.864, 3.234, 20.202], [5.167, 10.189, 23.74], [5.165, 6.687, 23.742], [8.159, 1.148, 17.47], [5.448, 3.028, 16.929], [1.355, 10.196, 22.217], [3.972, 1.373, 19.77], [8.018, 4.942, 21.738], [10.416, 6.692, 23.743], [9.829, 7.459, 16.824], [7.973, 6.696, 23.693], [6.588, 6.437, 20.003], [6.609, 3.19, 22.218], [0.5, 1.68, 19.42], [1.359, 3.196, 22.219], [4.217, 9.511, 19.28], [2.502, 1.52, 18.446], [8.02, 1.445, 21.736], [6.927, 10.065, 20.151], [7.977, 3.193, 23.694], [2.933, 4.87, 19.522], [4.018, 8.438, 23.316], [9.268, 8.442, 23.321], [7.928, 4.883, 19.561], [6.605, 6.689, 22.218], [9.271, 4.942, 23.322], [2.724, 6.694, 23.686], [4.023, 1.439, 23.318], [3.904, 6.761, 19.329], [9.02, 3.177, 17.039], [6.606, 10.191, 22.217], [0.24, 8.444, 21.931], [4.039, 3.271, 20.037], [5.611, 1.526, 18.574], [8.606, 7.155, 14.693], [0.482, 8.574, 14.889], [9.272, 1.445, 23.322], [5.549, 7.931, 19.022], [0.241, 1.448, 21.931], [2.769, 4.939, 21.733], [1.354, 6.693, 22.214], [9.357, 4.947, 17.928], [2.349, 8.469, 17.437], [0.239, 4.943, 21.929], [9.18, 6.583, 19.878], [6.943, 1.967, 15.521], [3.099, 5.92, 16.064], [6.708, 5.021, 12.768], [1.874, 0.445, 15.724], [10.397, 9.97, 13.148], [0.233, 9.814, 16.9], [0.297, 2.09, 17.353], [10.185, 8.127, 12.137], [9.194, 2.792, 19.298], [3.991, 9.642, 16.114], [8.93, 10.496, 15.283], [2.219, 3.091, 12.266], [7.164, 3.506, 14.007], [3.86, 3.602, 13.55], [6.509, 9.871, 16.026], [7.353, 7.909, 16.259], [9.438, 0.202, 19.567], [7.612, 8.364, 18.306], [0.413, 4.311, 13.751]]}, "structure_after_r2SCAN": {"cell_angstrom": [10.5, 10.5, 29.0], "elements": "O O O O O Si Si Si Si O Si Si O O O O O O O O Si Si O O Si Si O O O O Si O O Si Si O O Si O O Si Si Si Si O Si O O O O O O Si Si O O O Si O O O O O Si O O O O O Si O O Hf O Hf Hf Hf Hf O O O O O O O O O O O Hf O O O O O O O O O O O O O O Hf Hf Hf O O O O O Hf Hf Hf O O O O O Hf Hf Hf Hf Hf Hf O Hf O Hf Hf O O O O O Hf Hf O O Hf O O O O O Pm O O Pm Pm O O O Pm O O Lu Lu O Lu O O Lu", "tags": "01101001111001001110010101100011110000111111101110000111000000000011100122111121112121122122212112121221121221212121121212212222112211112122211211111111111111111111", "positions_angstrom": [[1.5, 6.109, 8.588], [8.732, 3.636, 10.09], [0.913, 5.552, 15.057], [9.453, 1.032, 5.261], [7.865, 6.78, 11.851], [4.208, 8.184, 6.266], [9.647, 2.476, 6.056], [6.464, 6.034, 11.669], [10.301, 6.723, 15.028], [3.594, 9.484, 10.377], [7.258, 4.113, 9.522], [3.072, 6.487, 8.454], [7.533, 4.379, 7.957], [10.201, 5.479, 12.327], [8.498, 3.562, 5.642], [2.8, 2.696, 7.58], [10.581, 2.333, 11.475], [2.167, 1.632, 9.828], [5.238, 7.062, 12.044], [9.347, 2.106, 7.619], [7.524, 4.675, 6.37], [9.48, 6.743, 11.612], [7.769, 8.031, 7.699], [1.849, 0.591, 12.249], [6.704, 9.218, 7.729], [0.324, 7.139, 8.956], [5.625, 3.778, 15.012], [3.265, 4.152, 5.495], [8.193, 6.123, 5.986], [9.105, 8.671, 5.459], [1.729, 1.901, 11.374], [5.635, 2.256, 12.636], [9.16, 0.868, 9.774], [6.367, 1.834, 11.291], [9.963, 10.041, 5.772], [0.976, 9.902, 5.253], [5.645, 8.907, 6.544], [2.952, 1.328, 8.444], [5.86, 0.37, 10.897], [4.401, 1.307, 15.938], [3.921, 7.152, 13.025], [2.706, 8.148, 10.565], [9.167, 2.211, 10.717], [7.886, 0.228, 15.651], [9.707, 6.613, 9.969], [2.338, 2.895, 6.023], [7.972, 1.904, 11.837], [3.505, 6.852, 9.962], [3.471, 5.665, 13.53], [3.351, 7.867, 7.619], [0.69, 3.065, 5.891], [9.98, 10.101, 7.394], [4.397, 5.188, 6.134], [4.928, 10.15, 9.794], [5.874, 9.058, 9.102], [4.189, 7.928, 14.414], [5.934, 4.643, 5.93], [2.359, 10.478, 5.868], [3.961, 5.355, 7.702], [3.424, 9.337, 5.446], [2.252, 0.192, 7.5], [2.692, 1.472, 5.273], [4.458, 0.77, 8.708], [8.807, 7.499, 6.592], [10.143, 7.243, 7.456], [4.354, 6.725, 5.519], [1.264, 8.288, 9.772], [6.54, 5.426, 10.132], [6.33, 2.817, 9.98], [9.003, 0.622, 8.176], [7.481, 0.161, 7.746], [2.684, 7.88, 12.179], [4.315, 4.481, 22.959], [5.465, 2.73, 23.384], [9.105, 8.27, 19.471], [2.446, 1.692, 16.021], [0.416, 5.987, 18.106], [2.654, 8.039, 19.15], [10.715, 2.74, 23.388], [1.941, 9.943, 19.749], [5.569, 7.242, 16.819], [1.617, 2.856, 19.771], [3.023, 2.738, 23.335], [7.448, 3.503, 17.361], [5.786, 4.482, 21.57], [4.426, 4.158, 17.406], [9.516, 3.266, 14.696], [5.785, 7.983, 21.568], [10.712, 9.739, 23.383], [7.815, 0.96, 19.136], [8.27, 9.738, 23.333], [8.312, 7.987, 21.376], [5.786, 0.985, 21.565], [0.521, 8.057, 18.657], [3.02, 9.735, 23.33], [1.794, 6.163, 19.75], [2.524, 3.274, 14.802], [3.064, 0.99, 21.375], [2.025, 4.857, 17.599], [3.063, 7.989, 21.371], [7.141, 2.795, 19.843], [5.462, 9.734, 23.38], [5.46, 6.232, 23.383], [8.384, 0.735, 17.145], [5.643, 2.761, 16.746], [1.651, 9.74, 21.857], [4.137, 0.915, 19.402], [8.314, 4.486, 21.378], [10.711, 6.236, 23.384], [9.974, 7.12, 16.617], [8.268, 6.24, 23.334], [6.894, 6.03, 19.668], [6.904, 2.734, 21.858], [0.734, 1.26, 19.035], [1.654, 2.74, 21.86], [4.445, 9.156, 18.786], [2.718, 1.118, 18.009], [8.315, 0.989, 21.377], [7.148, 9.569, 19.787], [8.272, 2.737, 23.335], [3.287, 4.494, 19.187], [4.313, 7.983, 22.956], [9.563, 7.987, 22.961], [8.234, 4.42, 19.199], [6.9, 6.234, 21.859], [9.566, 4.486, 22.962], [3.019, 6.239, 23.326], [4.318, 0.984, 22.959], [4.19, 6.459, 19.103], [9.26, 2.738, 16.643], [6.902, 9.735, 21.858], [0.535, 7.989, 21.571], [4.277, 2.802, 19.644], [5.854, 1.086, 18.267], [8.777, 6.52, 14.542], [0.638, 8.078, 14.674], [9.567, 0.989, 22.962], [5.862, 7.599, 18.78], [0.536, 0.992, 21.572], [3.064, 4.484, 21.373], [1.649, 6.238, 21.855], [9.692, 4.466, 17.594], [2.598, 7.918, 17.084], [0.534, 4.488, 21.569], [9.484, 6.142, 19.511], [7.325, 1.681, 15.185], [3.407, 5.815, 15.984], [6.27, 4.764, 12.637], [2.107, -0.11, 15.336], [10.882, 9.718, 13.203], [0.518, 9.293, 16.627], [0.5, 1.584, 16.945], [10.006, 8.196, 12.024], [9.445, 2.34, 18.943], [4.333, 9.392, 16.099], [9.26, 10.143, 14.995], [2.391, 3.209, 12.058], [7.378, 3.335, 13.796], [4.166, 3.653, 13.32], [6.767, 9.554, 15.646], [7.533, 7.553, 15.941], [9.703, -0.279, 19.174], [7.851, 7.95, 17.972], [0.73, 4.107, 13.504]]}, "notes_on_the_results": {"known_limit": "Where our DFT code holds a lanthanide's 4f shell in the core, it uses pslibrary's PAW files with an added f projector. That projector was set by agreement with VASP, so a repeat in VASP isn't wholly independent. "}, "run_times": ["melt and quench of 2 cells with the learned potential PET-MAD, 64 runs (164 atoms): 2,799 to 5,466 s each on 4 vCPUs (AMD EPYC, Intel Xeon).", "r²SCAN relaxation in our DFT code, 128 runs (164 atoms): 192 to 1,588 s each on 16 vCPUs (AMD EPYC, Intel Xeon).", "HSE06 single point in our DFT code, 4 runs (164 atoms): 889 to 1,066 s each on 16 vCPUs (Intel Xeon)."]}